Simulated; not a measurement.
{"formula": "Na5Al3F14", "space_group": "P4/mnc", "property": "Raman spectrum", "method": {"name": "harmonic modes at Γ, from force constants, Born charges and Raman tensors by perturbation theory in r²SCAN, with Placzek's formula for a powder's areas at 532 nm and 300 K, off resonance", "program": "The DFT code, with our own scripts for the modes, their symmetries and their areas", "known_error": "In our tests on 40 insulators, half of 110 measured Raman lines were met within 1.4%, and nine in ten within 7%; none of those crystals had an imaginary mode at Γ."}, "notes": ["Strongest means of largest area. Widths aren't calculated, and a narrow line may stand taller.", "A mode whose frequency is imaginary or zero has no Raman strength.", "Only a few kinds of bond are examined in naming a mode's motion, so it may also stretch others.", "A negative frequency is an imaginary one.", "The remaining notes are on the crystal's structure and ground state.", "The gap of a halide in r²SCAN is typically 25 to 35% too narrow, by our tests."], "caution": "Some of these results are doubtful; see the notes after them.", "values": {"lines_allowed_by_symmetry": 33, "strongest_line_cm-1": null, "strongest_line_percent_of_area": null, "strongest_line_efficiency_1e-9_per_cm_per_sr": null, "total_efficiency_1e-9_per_cm_per_sr": null, "lines": [{"frequency_cm-1": -31, "symmetry": "Eg", "area_percent_of_strongest": null, "kinetic_energy_and_motion": "F 85%, Na 15%"}, {"frequency_cm-1": 44, "symmetry": "Eg", "area_percent_of_strongest": null, "kinetic_energy_and_motion": "F 88%"}, {"frequency_cm-1": 45, "symmetry": "B1g", "area_percent_of_strongest": null, "kinetic_energy_and_motion": "Na 100%"}, {"frequency_cm-1": 78, "symmetry": "Eg", "area_percent_of_strongest": null, "kinetic_energy_and_motion": "F 59%, Na 41%"}, {"frequency_cm-1": 93, "symmetry": "Eg", "area_percent_of_strongest": null, "kinetic_energy_and_motion": "F 58%, Na 42%"}, {"frequency_cm-1": 106, "symmetry": "Eg", "area_percent_of_strongest": null, "kinetic_energy_and_motion": "F 95%"}, {"frequency_cm-1": 131, "symmetry": "A1g", "area_percent_of_strongest": null, "kinetic_energy_and_motion": "Na 50%, F 50%"}, {"frequency_cm-1": 156, "symmetry": "B1g", "area_percent_of_strongest": null, "kinetic_energy_and_motion": "Na 54%, F 46%"}, {"frequency_cm-1": 183, "symmetry": "Eg", "area_percent_of_strongest": null, "kinetic_energy_and_motion": "Na 57%, F 43%"}, {"frequency_cm-1": 223, "symmetry": "A1g", "area_percent_of_strongest": null, "kinetic_energy_and_motion": "F 65%, Na 35%"}, {"frequency_cm-1": 227, "symmetry": "B2g", "area_percent_of_strongest": null, "kinetic_energy_and_motion": "F 96%"}, {"frequency_cm-1": 240, "symmetry": "Eg", "area_percent_of_strongest": null, "kinetic_energy_and_motion": "Na 92%"}, {"frequency_cm-1": 249, "symmetry": "Eg", "area_percent_of_strongest": null, "kinetic_energy_and_motion": "F 99%"}, {"frequency_cm-1": 260, "symmetry": "B2g", "area_percent_of_strongest": null, "kinetic_energy_and_motion": "Na 91%"}, {"frequency_cm-1": 262, "symmetry": "B1g", "area_percent_of_strongest": null, "kinetic_energy_and_motion": "F 59%, Na 41%"}, {"frequency_cm-1": 277, "symmetry": "Eg", "area_percent_of_strongest": null, "kinetic_energy_and_motion": "F 69%, Na 31%"}, {"frequency_cm-1": 314, "symmetry": "B1g", "area_percent_of_strongest": null, "kinetic_energy_and_motion": "F 96%"}, {"frequency_cm-1": 320, "symmetry": "A1g", "area_percent_of_strongest": null, "kinetic_energy_and_motion": "F 86%"}, {"frequency_cm-1": 333, "symmetry": "B2g", "area_percent_of_strongest": null, "kinetic_energy_and_motion": "F 98%"}, {"frequency_cm-1": 346, "symmetry": "A1g", "area_percent_of_strongest": null, "kinetic_energy_and_motion": "F 100%"}, {"frequency_cm-1": 348, "symmetry": "Eg", "area_percent_of_strongest": null, "kinetic_energy_and_motion": "F 99%"}, {"frequency_cm-1": 357, "symmetry": "Eg", "area_percent_of_strongest": null, "kinetic_energy_and_motion": "F 99%"}, {"frequency_cm-1": 388, "symmetry": "B1g", "area_percent_of_strongest": null, "kinetic_energy_and_motion": "F 99%"}, {"frequency_cm-1": 389, "symmetry": "B2g", "area_percent_of_strongest": null, "kinetic_energy_and_motion": "F 100%"}, {"frequency_cm-1": 416, "symmetry": "A1g", "area_percent_of_strongest": null, "kinetic_energy_and_motion": "F 100%; stretches Al–F"}, {"frequency_cm-1": 418, "symmetry": "Eg", "area_percent_of_strongest": null, "kinetic_energy_and_motion": "F 99%; stretches Al–F"}, {"frequency_cm-1": 436, "symmetry": "Eg", "area_percent_of_strongest": null, "kinetic_energy_and_motion": "F 99%; stretches Al–F"}, {"frequency_cm-1": 456, "symmetry": "B1g", "area_percent_of_strongest": null, "kinetic_energy_and_motion": "F 100%; stretches Al–F"}, {"frequency_cm-1": 462, "symmetry": "B2g", "area_percent_of_strongest": null, "kinetic_energy_and_motion": "F 99%; stretches Al–F"}, {"frequency_cm-1": 529, "symmetry": "A1g", "area_percent_of_strongest": null, "kinetic_energy_and_motion": "F 100%; stretches Al–F"}, {"frequency_cm-1": 597, "symmetry": "B1g", "area_percent_of_strongest": null, "kinetic_energy_and_motion": "F 100%; stretches Al–F"}, {"frequency_cm-1": 602, "symmetry": "B2g", "area_percent_of_strongest": null, "kinetic_energy_and_motion": "F 99%; stretches Al–F"}, {"frequency_cm-1": 647, "symmetry": "A1g", "area_percent_of_strongest": null, "kinetic_energy_and_motion": "F 100%; stretches Al–F"}], "optical_modes_by_where_symmetry_allows_them": {"Raman": "7A1g + 7B1g + 6B2g + 13Eg", "infrared": "9A2u + 22Eu", "neither Raman nor infrared": "9A1u + 8A2g + 7B1u + 6B2u"}, "mean_electronic_permittivity": 1.86}, "structure": {"cell": {"a": 6.952, "c": 10.375}, "sites": [["Na", "2a", 0, 0, 0], ["Na", "8g", 0.2199, 0.7199, 0.25], ["Al", "2b", 0, 0, 0.5], ["Al", "4c", 0, 0.5, 0], ["F", "4e", 0, 0, 0.3272], ["F", "8h", 0.2522, 0.5735, 0], ["F", "16i", 0.0413, 0.3197, 0.1207]], "relaxed_in": "r²SCAN", "starting_structure": "a measured one from the Crystallography Open Database"}, "ground_state": {"method": "r²SCAN", "program": "dft", "energy_above_hull_meV_per_atom": 0, "magnetic_order": "none"}, "notes_on_the_results": {"notes": ["Its lines under 50 cm⁻¹ aren't counted among the strongest, in the shares or in the efficiencies. They lie close to the laser's own line, and their areas go nearly as the inverse square of an unsure frequency. As calculated, and in percent of the strongest line above 50 cm⁻¹, those areas are under 1 at 44 and under 1 at 45 cm⁻¹.", "By the unsettled areas, the line of largest area above 50 cm⁻¹, at 529 cm⁻¹ and of symmetry A1g, has an efficiency of 5.93 × 10⁻⁹ per cm and steradian, and 60% of the area of all the lines above 50 cm⁻¹. Together, they have 9.92 × 10⁻⁹ per cm and steradian.", "No strongest line or area counts as a value, since the structure is unstable as calculated.", "In the vibration at 529 cm⁻¹, with the largest move of an atom taken as 0.1 Å, the first-order changes of length include −0.02 to +0.10 Å for Al–F (1.79 to 1.83 Å long, and changing most at 1.79) and −0.08 to −0.01 Å for Na–F (2.24 to 2.60 Å long, and changing most at 2.24).", "For the three strongest lines above 50 cm⁻¹ by the unsettled areas, the sites with at least 15% of the kinetic energy are: F3 (77%) and F1 (20%) in the A1g line at 529 cm⁻¹; Na2 (50%), F3 (34%) and F2 (15%) in the A1g line at 131 cm⁻¹; F2 (58%) and Na2 (35%) in the A1g line at 223 cm⁻¹. An element's sites are numbered in the structure's order.", "An imaginary frequency means that in r²SCAN the crystal would distort along that vibration. Moving the atoms along the vibration at 31i cm⁻¹ would lower the space group to C2/c or P2_1/c, or further, depending on how its components are combined.", "Its harmonic spectrum, by frozen waves, has a mode of 31i cm⁻¹ at Γ, so the crystal may distort at 0 K, and all of this is for the undistorted structure."]}, "run_times": {"this_property": ["r²SCAN DFPT Γ-point phonons, permittivity and Born charges with their ground state (44 atoms, 36 k-points): 27 min on 16 vCPUs (Intel Xeon).", "r²SCAN DFPT Raman tensors and χ⁽²⁾ with their ground state (44 atoms, 18 k-points, further k-points of its own for the field's response): 64 s on 16 vCPUs (Intel Xeon).", "Together these used 7.4 vCPU-hours."]}}